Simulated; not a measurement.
{"formula": "Sr2CuAu2", "space_group": "C2/m", "property": "optical response and colour of a metal", "method": {"name": "r²SCAN", "program": "dft", "known_error": "In our tests on 21 metals, its reflectance near 633 nm missed the measured one by 4 percentage points in the median, but by 19 to 28 in copper, TiN and AuAl₂, and in an earlier test by 38 in VN."}, "notes": ["The spectrum is that of independent particles, without local fields or spin–orbit coupling. The free electrons' damping isn't calculated, but taken as 0.1 eV. The transitions between bands are smeared by 0.1 eV, and their lifetimes, which would smooth peaks and dips, are left out.", "A reflectance is a flat surface's at normal incidence, and the colour is that of its mirror reflection in daylight. They and ε are means over polarisations. The film is free-standing and has that mean ε, and the sunlight is AM1.5G. The sphere is far smaller than the wavelength, and a value for a range is a mean over photon energy. The dip is the lowest clear local minimum from 390 to 750 nm, and its place is only rough.", "r²SCAN puts the filled d bands of Cu and Au too high, so any transitions from them begin too low, in a true metal by some tenths of an eV.", "The lowest plasmon is taken as the first energy at which ε₁ rises through zero with an ε₂ under 2, or under 5 if that zero is sharp. The strongest peak of energy loss can lie far higher. Over 8 eV ε₁ often grazes zero, so the plasmon can be many eV wide, and another zero could have counted. Its energy hasn't been tested against measurement."], "values": {"unscreened_plasma_energy_of_free_electrons_eV": 3.45, "least_unscreened_plasma_energy_over_polarisations_eV": 2.96, "polarisation_of_plasmon_and_onset": "in the direction in which the crystal conducts best", "lowest_plasmon_eV": 8.04, "interband_onset_eV": null, "reflectance_percent": {"450 nm": 43, "550 nm": 51, "633 nm": 56, "650 nm": 57}, "permittivity_at_633_nm": {"ε1": -6.1, "ε2": 11}, "dip_in_reflectance": {"wavelength_nm": 460, "reflectance_percent": 42}, "interband_ε2": {"0.5 eV": 64, "0.75 eV": 41, "1 eV": 24, "1.25 eV": 18, "1.5 eV": 15, "2 eV": 9.9, "3 eV": 6.5, "5 eV": 3.5}, "plasmonic_quality_−ε1/ε2_at_633_nm": 0.57, "colour_CIELAB": {"L*": 77, "a*": 1, "b*": 7, "C*": 7}, "sunlight_absorbed_by_an_opaque_piece_percent": 42, "daylight_through_a_10_nm_film_percent": 43, "width_of_hyperbolic_range_eV": 0.0, "absorption_of_a_small_sphere_in_water_um2_per_um3": {"400 to 700 nm": 30, "700 to 1350 nm": 8.3}, "mean_interband_ε2_from_800_to_2500_nm": 29}, "structure": {"cell": {"a": 11.415, "b": 4.412, "c": 11.69, "beta": 117.4}, "sites": [["Sr", "4i", 0.088, 0, 0.3927], ["Sr", "4i", 0.3098, 0, 0.8575], ["Cu", "4i", 0.4132, 0, 0.1797], ["Au", "4i", 0.0538, 0, 0.9131], ["Au", "4i", 0.3709, 0, 0.3801]], "relaxed_in": "r²SCAN", "starting_structure": "a calculated one from the Alexandria database"}, "ground_state": {"method": "r²SCAN", "program": "dft", "energy_above_hull_meV_per_atom": 52, "magnetic_order": "none"}, "notes_on_the_results": {"notes": ["The free electrons' plasma energy is 3.45 eV (4.0 at 8° from c, 3.3 along b and 3.0 nearly perpendicular to the bc plane). The plasmon is given for light polarised in the direction in which the crystal conducts best. That polarisation's ε₁ first rises through zero at 5.29 eV, but with an ε₂ of 3.0 that is too damped to count as a plasmon. With such a loss a zero counts only if its width is under a fifth of its energy, and this one's width is more than that energy. The lowest zero that is sharp, or has little loss, is the plasmon at 8.04 eV.", "For light polarised in the direction in which the crystal conducts best, the ε₂ of the transitions between bands is already over 1 at 0.3 eV, the lowest energy that is looked at, so no onset is given. A clear window, in which it stays under 1 just above the plasmon, is looked for only where the plasmon lies under 5 eV.", "At 633 nm, by axis, ε is −10 + 14i along b, −7.0 + 10i at 19° from c and −1.3 + 7.5i at 46° from a. Depending on the polarisation, the reflectance runs from 42 to 65%, a contrast of 24 points by the unrounded values.", "The absorption of a small sphere of it in water has no strong, clear peak between 0.5 and 5 eV, but rises to 72 μm² per μm³ by 5 eV. The sphere's plasmon needs ε₁ near −3.5 and a small ε₂.", "From 4.03 eV to 6.16 eV, ε₁ is negative for one polarisation and positive for another, and that is the widest of several such stretches. But to count as hyperbolic it has to be larger in size than ε₂ in both, and no such range is 0.05 eV wide. Within that stretch it comes nearest at 4.87 eV, where ε is −0.78 + 2.8i at 6° from c and 0.88 + 3.2i along b."]}, "run_times": {"this_property": ["r²SCAN single point with independent-particle optics (10 atoms, 240 k-points, 120-point k-mesh for the optics, 171 bands, k·p interpolation between the k-points): 42 s on 16 vCPUs (AMD EPYC)."]}}